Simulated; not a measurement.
{"material": "amorphous Si₇₇B₂₃ oxynitride with 48% N", "nominal_atomic_percent": {"B": 9.13, "N": 28.95, "O": 31.37, "Si": 30.55}, "how_its_cells_were_made": "The learned potential PET-MAD-S 1.6 cooled 6 melts of about 101 atoms (starting temperature 4100 to 4400 K) at 110 to 120 K/ps, with its pressure corrected to DFT's, to 45% of their starting temperature, and then to 300 K in a few ps. VASP, in r²SCAN+rVV10 without spin, then relaxed each glass's atoms and volume at 0 K. Springs kept the hot anions from pairing. So fast a quench leaves more disorder than a real glass has, and the composition may really crystallise or unmix.", "caution": "Some of these results are doubtful; see the notes after them.", "cell": "Number 3 of 6. One cell's values scatter about the glass's.", "atoms_in_the_cell": {"B": 9, "N": 29, "O": 32, "Si": 31}, "structure": {"method": "A learned potential's quench, last relaxed in r²SCAN+rVV10 by our DFT code.", "cubic_cell_side_angstrom": 10.692, "positions_angstrom": {"B": [[10.6, 4.99, 4.87], [0.9, 0.97, 4.55], [6.1, 5.55, 1.73], [5.03, 10.18, 10.62], [5.17, 1.11, 4.36], [10.2, 3.8, 2.47], [0.15, 6.13, 7.14], [8.14, 0.38, 6.04], [1.57, 4.9, 8.56]], "N": [[9.75, 3.97, 3.97], [4.57, 2.31, 9.87], [7.14, 5.52, 2.7], [0.51, 6.4, 0.42], [8.04, 1.82, 5.8], [5.19, 4.84, 0.95], [10.22, 10.39, 9.6], [0.93, 3.73, 2.28], [9.37, 4.04, 1.15], [1.5, 5.68, 7.31], [6.03, 7.52, 9.49], [8.32, 8.54, 8.6], [5.84, 10.41, 9.45], [3.22, 3.81, 3.3], [0.63, 10.28, 4.09], [8.39, 0.25, 7.47], [7.04, 8.47, 3.09], [10.03, 5.83, 5.98], [1.97, 6.45, 2.59], [7.69, 6.62, 4.83], [3.41, 7.06, 0.38], [1.49, 8.73, 1.87], [2.57, 4.99, 9.51], [7.79, 6.0, 7.76], [1.27, 5.16, 4.7], [5.41, 5.11, 9.25], [8.87, 2.74, 8.88], [9.56, 6.81, 2.28], [5.69, 0.07, 3.82]], "O": [[0.6, 1.63, 8.12], [1.83, 1.49, 10.24], [10.3, 6.79, 8.23], [5.38, 6.51, 6.89], [5.51, 8.61, 5.38], [8.87, 1.41, 0.59], [4.64, 2.15, 4.93], [0.41, 4.16, 8.83], [2.01, 10.07, 8.7], [6.99, 3.16, 10.63], [5.57, 9.34, 0.84], [3.8, 10.67, 0.16], [4.06, 0.63, 7.64], [3.42, 4.27, 6.02], [7.77, 4.34, 5.61], [8.64, 6.22, 10.29], [10.04, 3.31, 6.55], [1.24, 0.97, 1.98], [3.35, 2.14, 1.58], [7.88, 9.99, 5.24], [1.75, 1.92, 4.16], [3.96, 8.64, 7.49], [3.27, 6.92, 5.53], [5.93, 6.94, 1.28], [6.34, 2.03, 7.93], [0.34, 1.01, 5.81], [5.46, 4.6, 4.56], [4.22, 8.24, 2.77], [9.95, 10.01, 1.69], [7.93, 9.58, 0.15], [10.43, 9.32, 6.92], [2.24, 9.91, 6.15]], "Si": [[5.69, 8.37, 2.08], [7.92, 1.87, 7.7], [2.42, 5.55, 5.92], [2.93, 7.72, 1.94], [3.1, 10.0, 7.51], [5.5, 3.76, 10.31], [6.55, 9.47, 4.45], [1.93, 4.84, 3.15], [5.2, 1.16, 8.69], [0.65, 10.08, 5.82], [4.12, 3.69, 4.67], [2.11, 6.07, 10.59], [9.41, 9.77, 8.16], [9.23, 10.52, 0.34], [8.57, 2.89, 10.67], [6.16, 6.25, 8.28], [3.34, 1.55, 0.11], [8.37, 5.9, 6.19], [0.54, 7.26, 1.94], [10.39, 2.95, 8.1], [4.5, 7.71, 6.27], [1.01, 0.54, 9.24], [5.01, 6.35, 10.53], [6.9, 5.16, 4.33], [9.64, 5.72, 0.77], [8.99, 3.13, 5.32], [0.73, 10.19, 2.39], [6.95, 9.01, 9.61], [2.06, 2.39, 2.59], [8.03, 7.02, 3.16], [8.8, 6.91, 8.8]]}}, "density": {"method": "The volume that VASP's r²SCAN+rVV10 gave after the learned potential's quench.", "known_error": "It was 4% from the measured density (root mean square) in 45 oxide glasses and dense films.", "g_per_cm3": 2.56}, "thermal_conductivity": {"method": "Calculated by the harmonic theory of Allen and Feldman, in r²SCAN+rVV10 without spin, by our plane-wave PAW DFT code. That relaxed the cell's atoms again at its volume, to 0.003 eV/Å, and found its force constants by perturbation theory, at 500 eV and Γ. They were interpolated to 4×4×4 wavevectors, with the long-ranged forces of the Born charges. A mode's diffusivity sums its couplings to the others by the heat flux, and we gave that sum's delta function a Gaussian's standard deviation of 1.8 meV, which is four spacings of the lower half of the modes. The modes have Bose–Einstein statistics, and the structure is frozen at every temperature. Anharmonicity, the long free paths of sound waves, any electrons' heat and a film's interfaces are left out.", "known_error": "It usually reads low, and it failed its check on films. For about 55 bulk oxide glasses at room temperature, it gave a median 0.8 of the measured value, and 0.65 to 1.1 for eight in ten. About a quarter of those were measured as diffusivities, which we multiplied by our own heat capacities. For 19 oxide and nitride films the median was 0.8 too, but that range was 0.5 to 1.6, and it predicted the changes between one laboratory's films no better than assuming none. In–Zn and In–Ga–Zn oxides read 0.45 to 0.75, and no oxide of Hf or Zr could be checked. Other temperatures are nearly unchecked, and the cold values can be much lower still, as Si₃N₄'s was at 100 K.", "at_300_k_w_per_m_k": 1.01, "along_x_y_and_z_at_300_k_w_per_m_k": [1.11, 0.987, 0.925], "by_temperature_w_per_m_k": {"100 K": 0.419, "150 K": 0.63, "200 K": 0.791, "250 K": 0.913, "300 K": 1.01, "400 K": 1.14, "500 K": 1.22, "600 K": 1.27}}, "dielectric_response": {"method": "Perturbation theory in r²SCAN+rVV10 by our DFT code, on a shifted 2×2×2 mesh, with the ions' part from the harmonic modes at Γ. One soft mode can dominate that part in a cell.", "known_error": "These weren't themselves checked against measurements. In 356 oxide cells both constants were a median 2% above those of a method in VASP, whose static constant erred by about 25% against measured oxides. That one was 1.6 to 1.8 times too high for five of nine films with much La or Zr, and only 0.4 to 0.6 of the four highest measured constants, those of Nb₂O₅, SrTa₂O₆, LaLuO₃ and a bismuth borate.", "electronic_dielectric_constant": 3.01, "static_dielectric_constant": 5.77, "mean_born_charges_e": {"B": 2.0, "N": -2.1, "O": -1.81, "Si": 3.26}}, "notes_on_the_results": {"caution": ["In this cell, as last relaxed in r²SCAN+rVV10 by our DFT code, boron has only two neighbours within 2 Å at 1 of 9 sites. The learned potential's fast quench often leaves such atoms, which a real glass needn't have. In r²SCAN+rVV10, cells with them typically have a harmonic mode at 1,800 to 2,100 cm⁻¹, which cells without them lack."]}, "run_times": ["r²SCAN+rVV10 relaxation, perturbation theory with a field and Allen–Feldman sums in our DFT code (101 atoms): 329 s on 16 vCPUs (AMD EPYC)."]}